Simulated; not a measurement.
{"property": "core-level binding energies and their shifts (XPS)", "surface": "bare Ge(100), with buckled dimers (p(2×2))", "species": "N2O (nitrous oxide), after a reaction on the surface. It is split into N2 (with no bond to the surface) and O (bonded to the surface's Ge). Within the adsorbate 1 N–O bond opened. Within the slab 1 Ge–Ge bond opened.", "structure_from": "r²SCAN+rVV10 in our DFT code relaxed it, after a search with a learned potential. That search was for the whole adsorbate and met this product on the way, so other products may lie lower, and the barrier to it wasn't calculated. In that functional it lies at -3.07 eV from the clean slab and the free adsorbate.", "series": ["Core levels of the products of the adsorption of oxidants on bare Ge(100), with buckled dimers (p(2×2)), changing the oxidant", "Core levels of the products of the adsorption of N2O on the bare (100) faces of group IV, changing the crystal", "Core levels of the products of the adsorption of N2O on Ge(100), changing how the surface is ended"], "slab": "The slab was cut from the bulk crystal, with 7 atomic layers and an H-capped back. The lowest 2 layers and their H are held. Here its cell has 56 Ge, 16 H, 2 N and O in all, on 1.28 nm², which makes 0.78 of the added species per nm². The p(2×2) buckling stands in for the real face's closely related c(4×2).", "definition": "A binding energy is the energy that takes one electron out of that atom's core shell, with the other electrons relaxed and the nuclei held, as in the main line of an X-ray photoelectron spectrum (XPS). It counts from the clean face's vacuum level, with the substrate's own lines held where they are on the clean face, as spectra are aligned in practice. A measured spectrum counts from the sample's Fermi level, and so lies several eV lower, so it's the distances between the lines here, the substrate's included, that compare with one. A shift is this line less the other, so that a positive one is a higher binding energy. Its initial-state part is the change in the depth of the shell's Kohn–Sham level without a hole, and its final-state part is the rest, which is negative where the hole is better screened. Satellites, multiplets and vibrations are left out.", "method": "Plane-wave PAW DFT in VASP 6.6.1, in r²SCAN, HSE06 and PBEsol, all on that one structure, with a cutoff of 450 eV, real-space projectors, Gaussian smearing of 0.05 eV, a shifted 2×2 mesh, and the Coulomb kernel cut off across the vacuum. The PAW files are Ge_d, H, N_GW and O. Each energy is the difference of two self-consistent total energies, with and without the hole (ΔSCF). The hole is spherical and has no spin, and the rest of the core is frozen. The runs have no spin. The electron leaves the slab. Our own classical correction turns the thin slab, with a hole in every cell, into a thick solid with one hole. It treats the hole as a charge in a layered dielectric (after Komsa and Pasquarello, Phys. Rev. Lett. 110, 095505, 2013), whose permittivity is the slab's own answer to a field in r²SCAN. With a hole the bands' fillings are held, with few or no empty bands, so VASP's warnings of too few bands and of their order are expected. The energy is minimised until a step gains under 3 meV, or for at most 16 steps (twice, if those still gain over 30), in PBEsol from the ground state's orbitals, and then in each other functional from the last one's. That aims at the state which grows out of the ground state, though where the hole pulls an empty level down, electrons can drift into it. Ge's 3d shell is in the valence, so a hole in its 3p shell stands in for one in 3d. HSE06 took one point of that mesh, plus r²SCAN's change from there to the whole mesh. Charges are Bader's, from critic2, and count the hole's own. They're only a rough guide to a shift, since a hole makes its atom's basin swell, and the border between two atoms of one element moves easily. So a species' gain of Bader electrons overstates what the hole draws from the slab, most of all where its atom is bonded to the surface. A bond here is a distance within about 0.4 Å of the sum of two covalent radii.", "scale": "The calculation gives only differences, so each functional is made to match one measured line of each element, which no shift depends on: O 1s at 539.9 eV in H2O gas (as given by Ozaki et al., 2016); N 1s at 405.52 eV in NH3 gas (as given by Jana and Herbert, 2023); Ge 3d5/2 at 36.85 eV in GeH4 gas (our estimate from the unresolved doublet's 36.9 eV in Perry and Jolly, 1973, on a later calibration).", "known_errors": "Our lab check was on bare and ended faces of Si, Ge, diamond and SiC, small organic molecules on Si and Ge, and bare III–V faces. r²SCAN missed 31 measured shifts between two lines of one element in one sample by 0.12 eV on average, or 25% of their mean size (HSE06 by 0.12 eV and PBEsol by 0.14 eV), and by 0.6 at most, and had the right sign in 24 of the 25 of 0.2 eV or more. It missed 6 distances between lines of unlike elements by 0.17 eV on average, or 0.06% (HSE06 by 0.16 eV and PBEsol by 0.24 eV), and by 0.3 at most. In a change of those from one species or surface to another it missed by 0.23 eV, or 25% of the changes' mean size. That met our own marks. On the molecules by which we chose the PAW files, r²SCAN's shifts differed on average from those of all-electron PySCF, whose whole core relaxes, by 0.03 eV for O (2%; 8 molecules; 0.05 eV in the final-state part alone), 0.04 eV for N (1%; 8 molecules; 0.02 eV in the final-state part alone) and 0.04 eV for Ge (1%; 5 molecules; 0.10 eV in the final-state part alone). In tests on a few insulators and semiconductors, a line moved by 0.03 eV on average and 0.16 at most with the holes twice as far apart, at the same coverage (21 holes, in PBEsol); by 0.03 eV on average and 0.10 at most with a thicker slab (9 holes, in PBEsol); by 0.01 eV on average and 0.08 at most with a finer k-mesh (15 holes, in PBEsol); by 0.03 eV on average and 0.13 at most with a cutoff of 600 eV and exact projectors (9 holes, in r²SCAN). No shift of a surface species from a free molecule was checked against measurements, and such a one also has the error of the face's vacuum level. The lines are for this coverage, and include the field of the species in the other cells. In three PBEsol tests outside metals, a quarter of the coverage moved a line by 0.14 to 0.37 eV, or 14 to 27% of the species' change to the vacuum level. A line also depends on its structure: bonds 0.02 Å shorter moved one molecule's Hf 4f by 0.22 eV.", "substrate": {"about": "Its own lines are of a hole on one atom near the clean slab's middle, which is only 4 Å under its outermost atoms, moved by their initial-state shifts to the mean of that element's atoms there.", "binding_energy_eV": {"Ge 3d5/2": {"r²SCAN": 33.8, "HSE06": 33.82, "PBEsol": 33.82}}, "standard_deviation_of_those_atoms'_levels_in_r²SCAN_eV": {"Ge": 0.07}, "electronic_permittivity_in_the_slab's_middle_in_r²SCAN": 16.4, "change_of_the_vacuum_level_from_the_clean_face's_in_r²SCAN_eV": 0.0}, "lines": [{"line": "O 1s", "atom": "O1", "which_is": "O, bonded to 2 Ge of the surface", "atoms_like_it_with_itself": 1, "bond_lengths_ang": {"surface Ge": [1.74, 1.85]}, "height_over_the_clean_face's_outermost_heavy_atom_ang": 0.2, "binding_energy_eV": {"r²SCAN": 534.76, "HSE06": 534.66, "PBEsol": 534.87}, "shifts": [{"from": "free N2O's O bonded to N", "eV": {"r²SCAN": -7.05, "HSE06": -7.02, "PBEsol": -6.95}, "initial-state_part_in_r²SCAN_eV": -2.61, "final-state_part_in_r²SCAN_eV": -4.44}], "in_r²SCAN": {"bader_charge_without_and_with_the_hole_e": [-1.24, -0.78], "species'_gain_of_bader_electrons_with_the_hole": 0.52, "correction_for_the_hole's_images_already_included_eV": 2.13}}, {"line": "N 1s", "atom": "N2", "which_is": "N in N2 (which has no bond to the surface), bonded to N", "atoms_like_it_with_itself": 2, "bond_lengths_ang": {"N": [1.09]}, "height_over_the_clean_face's_outermost_heavy_atom_ang": 2.1, "doubt": "Its energy was slow to settle, probably as electrons drifted into a level that the hole pulls down. So every functional's value may include some or all of that transfer, and a measured line may be split, or lie higher. The hole draws much of an electron from the slab, although its species has no bond to the surface. That state may be weak in a spectrum, whose main line would then lie higher.", "binding_energy_eV": {"r²SCAN": 405.62, "HSE06": 406.04, "PBEsol": 405.38}, "shifts": [{"from": "free N2O's N bonded to N", "eV": {"r²SCAN": -2.9, "HSE06": -2.69, "PBEsol": -3.09}, "initial-state_part_in_r²SCAN_eV": 0.58, "final-state_part_in_r²SCAN_eV": -3.48}], "in_r²SCAN": {"bader_charge_without_and_with_the_hole_e": [null, -0.61], "species'_gain_of_bader_electrons_with_the_hole": 0.72, "correction_for_the_hole's_images_already_included_eV": 2.23}}, {"line": "Ge 3d5/2", "atom": "Ge3", "which_is": "surface Ge bonded to 2 Ge, and to O of the species", "atoms_like_it_with_itself": 1, "bond_lengths_ang": {"Ge": [2.59, 2.59], "species O": [1.85]}, "height_over_the_clean_face's_outermost_heavy_atom_ang": 0.2, "binding_energy_eV": {"r²SCAN": 33.86, "HSE06": 33.89, "PBEsol": 33.91}, "shifts": [{"from": "the substrate's own line", "eV": {"r²SCAN": 0.06, "HSE06": 0.07, "PBEsol": 0.09}, "initial-state_part_in_r²SCAN_eV": -0.25, "final-state_part_in_r²SCAN_eV": 0.31}], "in_r²SCAN": {"bader_charge_without_and_with_the_hole_e": [0.68, 0.63], "correction_for_the_hole's_images_already_included_eV": 2.14}}, {"line": "Ge 3d5/2", "atom": "Ge4", "which_is": "surface Ge bonded to 2 Ge, and to O of the species", "atoms_like_it_with_itself": 1, "bond_lengths_ang": {"Ge": [2.43, 2.44], "species O": [1.74]}, "height_over_the_clean_face's_outermost_heavy_atom_ang": -0.8, "doubt": "Its energy was slow to settle, probably as electrons drifted into a level that the hole pulls down. So every functional's value may include some or all of that transfer, and a measured line may be split, or lie higher. ", "binding_energy_eV": {"r²SCAN": 34.46, "HSE06": 34.63, "PBEsol": 34.42}, "shifts": [{"from": "the substrate's own line", "eV": {"r²SCAN": 0.66, "HSE06": 0.81, "PBEsol": 0.6}, "initial-state_part_in_r²SCAN_eV": 0.69, "final-state_part_in_r²SCAN_eV": -0.03}], "in_r²SCAN": {"bader_charge_without_and_with_the_hole_e": [0.74, 0.56], "correction_for_the_hole's_images_already_included_eV": 2.06}}], "agreement_of_the_functionals": {"shifts_whose_sign_they_agree_on": 3, "shifts_whose_sign_they_disagree_on": 0, "other_shifts_within_0.1_eV_of_zero_in_one_or_more": 1, "their_mean_span": "0.18 eV, or 7% of the shifts' mean size"}, "clean_face's_top_atoms'_binding_energies_in_r²SCAN_eV": ["Ge bonded to 3 Ge, 0.0 Å deep: 33.29", "Ge bonded to 4 Ge, 1.6 Å deep: 33.65", "Ge bonded to 3 Ge, 0.8 Å deep: 33.86"], "structure": {"about": "In Å, with z along the outward normal. The atoms with lines are numbered, and the rest of the species and the slab's nearest atoms follow.", "cell_ang": [[11.313, 0.0, 0.0], [0.0, 11.313, 0.0], [0.0, 0.0, 22.0]], "atoms": ["O1 0.00 0.00 0.00", "N2 6.13 1.05 1.85", "Ge3 1.31 -1.30 -0.05", "Ge4 -1.00 1.00 -1.00", "N 5.12 1.14 1.43", "Ge -2.88 -0.27 -1.88", "Ge 0.28 2.88 -1.89", "Ge 0.14 -2.79 -1.82", "Ge 2.79 -0.14 -1.83", "Ge 3.65 2.02 -1.10", "Ge -1.29 -1.47 -3.39", "Ge 1.48 1.30 -3.39"]}, "run_times": ["the ground state of a slab in VASP, in PBEsol and then r²SCAN, with its answer to a field (75 atoms): 1,071 s on 16 vCPUs (Intel Xeon).", "the ground state of a slab in VASP, in PBEsol and then r²SCAN and then HSE06 (75 atoms): 3,003 s on 16 vCPUs (AMD EPYC).", "a core hole of a slab in VASP, in PBEsol and then r²SCAN, 4 runs (75 atoms): 559 to 713 s each on 16 vCPUs (AMD EPYC, Intel Xeon).", "a core hole of a slab in VASP, in PBEsol and then r²SCAN and then HSE06, 4 runs (75 atoms): 1,602 to 2,079 s each on 16 vCPUs (AMD EPYC, Intel Xeon).", "a core hole of a slab in VASP, in r²SCAN (75 atoms): 1,009 s on 16 vCPUs (AMD EPYC).", "a core hole of a slab in VASP, in r²SCAN and then HSE06 (75 atoms): 1,074 s on 16 vCPUs (AMD EPYC)."]}